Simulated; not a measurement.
{"formula": "CuNbN2", "space_group": "R-3m", "property": "phonon spectrum", "method": {"name": "harmonic phonons by finite displacements in r²SCAN", "program": "Our DFT code for the forces and phonopy 4.13 for the interpolation, with our own scripts for the force constants and sums", "known_error": "In our tests of r²SCAN, 11 of 136 crystals with a measured structure had an imaginary mode, and in 7 crystals whose lowest mode was at 20i to 73i cm⁻¹, VASP's lay within 9 cm⁻¹ of it."}, "notes": ["The force constants are from frozen waves at 8 distinct wavevectors, on a superlattice that is at least 12 Å across.", "The LO–TO splitting is from Born charges and ε∞ found by perturbation theory in our DFT code with r²SCAN.", "The zone's boundary is listed only where a wave doubles the cell.", "The dispersion's lines are in the reciprocal axes of the conventional cell, and run from Γ up to the wave that doubles the primitive cell. A point with * is interpolated, which is least sure for the lowest branches, and can make a real mode imaginary. At ζ = 0 the longitudinal modes have their shift for that direction. A mode with * that lies below the lowest calculated one may be the interpolation's own error.", "A negative frequency is an imaginary one.", "Wavevectors q are in the reciprocal axes of the conventional cell."], "caution": "Some of these results are doubtful; see the notes after them.", "structure": {"cell": {"a": 3.145, "c": 17.35}, "sites": [["Cu", "3a", 0, 0, 0], ["Nb", "3b", 0, 0, 0.5], ["N", "6c", 0, 0, 0.1058]], "relaxed_in": "r²SCAN", "starting_structure": "a calculated one from the Materials Cloud three-dimensional crystals database, as copied in the data set Massive Atomic Diversity"}, "values": {"has_imaginary_modes": true, "most_imaginary_frequency_cm-1": -136, "most_imaginary_at": "q = (0, 1/2, 1)", "highest_frequency_cm-1": 784, "optical_frequencies_at_gamma_cm-1": [51, 51, 169, 169, 262, 490, 490, 643, 777], "frequencies_at_zone_boundary_cm-1": {"q = (0, 1/2, 1)": [-136, -119, -22, 72, 208, 334, 350, 399, 441, 608, 692, 717], "q = (1/2, 0, 1/2)": [-129, -109, 8, 71, 235, 320, 350, 402, 449, 617, 691, 718], "q = (0, 0, 3/2)": [27, 27, 87, 87, 126, 126, 193, 256, 491, 491, 673, 784]}, "dispersion_cm-1": {"(ζ, 0, 0)": {"ζ = 0": [0, 0, 0, 51, 90, 169, 262, 490, 490, 522, 643, 777], "ζ = 3/8*": [-95, -94, 30, 71, 215, 312, 313, 392, 462, 611, 686, 726], "ζ = 3/4": [-46, 59, 77, 103, 227, 253, 260, 406, 472, 563, 666, 752], "ζ = 9/8*": [50, 73, 80, 127, 156, 186, 258, 405, 463, 480, 667, 773], "ζ = 3/2": [-136, -119, -22, 72, 208, 334, 350, 399, 441, 608, 692, 717]}, "(ζ, ζ, 0)": {"ζ = 0": [0, 0, 0, 51, 90, 169, 262, 490, 490, 522, 643, 777], "ζ = 1/6*": [-63, 51, 64, 85, 231, 264, 317, 403, 458, 586, 676, 738], "ζ = 1/4": [-128, 34, 56, 154, 241, 306, 375, 394, 447, 620, 692, 712], "ζ = 1/3*": [-147, 39, 42, 209, 270, 282, 370, 425, 430, 645, 698, 699], "ζ = 1/2": [-136, -119, -22, 72, 208, 334, 350, 399, 441, 608, 692, 717]}, "(0, 0, ζ)": {"ζ = 0": [0, 0, 0, 51, 51, 169, 169, 295, 490, 490, 685, 777], "ζ = 3/8*": [12, 12, 55, 55, 63, 164, 164, 292, 490, 490, 683, 778], "ζ = 3/4*": [21, 21, 65, 65, 122, 151, 151, 283, 490, 490, 679, 781], "ζ = 9/8*": [26, 26, 79, 79, 135, 135, 170, 268, 491, 491, 675, 783], "ζ = 3/2": [27, 27, 87, 87, 126, 126, 193, 256, 491, 491, 673, 784]}}, "density_of_states": {"bin_width_cm-1": 40, "percent_of_modes": [6, 13, 3, 2, 2, 8, 4, 6, 4, 8, 3, 8, 1, 1, 2, 5, 4, 8, 4, 1], "percent_imaginary": 8.9}, "mean_frequency_cm-1": null, "zero_point_energy_meV_per_atom": null, "vibrational_entropy_J_per_K_mol_atoms": null, "isochoric_heat_capacity_J_per_K_mol_atoms": null}, "ground_state": {"method": "r²SCAN", "program": "our DFT code", "energy_above_hull_meV_per_atom": 137, "magnetic_order": "none"}, "notes_on_the_results": {"notes": ["There are imaginary modes at 6 of the 8 wavevectors that were calculated. The lowest calculated mode is 136i cm⁻¹ at q = (0, 1/2, 1). It has 95% of its kinetic energy on Nb, and moves the atoms mostly along c. Nb moves furthest. So the crystal would distort at 0 K, unless zero-point motion prevents it. Heat can make such a structure stable, which harmonic phonons can't show.", "The optical frequencies at Γ are without the shift of the longitudinal modes, which takes none above the highest.", "The sums over the modes don't count as values, since they need every mode to be real. With every imaginary mode, which is 8.9% of all, taken as a real one of the same size, the sums over the zone give a mean frequency of 332 cm⁻¹, a zero-point energy of 61.7 meV per atom, and at 298 K an entropy of 26.2 and a heat capacity of 19.3 J/(K·mol of atoms).", "The remaining notes are on the crystal's structure and ground state.", "In r²SCAN, a gap as narrow as this crystal's is often half the real one, or less."]}, "run_times": {"this_property": ["Our DFT code, r²SCAN single point, 7 runs (4 atoms, 1,600 k-points): 10 to 28 s each on 4 vCPUs (AMD EPYC), summing to 2.8 min.", "Our DFT code, r²SCAN single point, 27 runs: from 13 s (8 atoms, 800 k-points) to 49 s (16 atoms, 400 k-points) on 16 vCPUs (AMD EPYC), summing to 14 min.", "Our DFT code, r²SCAN DFPT permittivity and Born charges with their ground state (4 atoms, 864 k-points, 4,000-point k-mesh for the density and further k-points of its own for the field's response): 24 s on 16 vCPUs (AMD EPYC).", "phonopy, phonon spectrum and thermal properties from given force constants (4 atoms): 3 s on 4 vCPUs (Intel Xeon).", "phonopy, phonon density of states from given force constants (4 atoms): 2 s on 4 vCPUs (Intel Xeon).", "phonopy, phonon dispersion from given force constants (4 atoms): 1 s on 4 vCPUs (Intel Xeon).", "Together these used 3.9 vCPU-hours."]}}